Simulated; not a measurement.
{"formula": "Sc2RhZn3", "space_group": "R-3m", "property": "electric field gradients and quadrupole couplings", "method": {"name": "r²SCAN", "program": "dft", "known_error": "In our tests on 74 crystals, 83 quadrupole couplings of various elements lay typically 10% from the measured ones, and within 25% four times in five, though small ones can be far off."}, "notes": ["The gradients are for atoms at rest. Vzz is the tensor's principal value of largest size. A coupling is the size of eQVzz/h, for the isotope's tabulated quadrupole moment Q (Stone, IAEA, INDC(NDS)-0833, 2021)."], "caution": "Some of these results are doubtful; see the notes after them.", "structure": {"cell": {"a": 5.1, "c": 12.97}, "sites": [["Sc", "6c", 0, 0, 0.3747], ["Rh", "3a", 0, 0, 0], ["Zn", "9d", 0.5, 0, 0.5]], "relaxed_in": "r²SCAN", "starting_structure": "a calculated one from the Alexandria database"}, "values": {"sites": {"Sc": {"Vzz_1e21_V_per_m2": 1.09, "asymmetry": 0.0, "Vzz_axis": "along c (towards a neighbouring Sc)", "isotope": "45Sc", "quadrupole_coupling_size_MHz": 5.79, "highest_NQR_line_MHz": 1.24}, "Rh": {"Vzz_1e21_V_per_m2": -0.32, "asymmetry": 0.0}, "Zn": {"Vzz_1e21_V_per_m2": -4.18, "asymmetry": 0.34, "isotope": "67Zn", "quadrupole_coupling_size_MHz": 12.3, "highest_NQR_line_MHz": 3.62}}}, "ground_state": {"method": "r²SCAN", "program": "dft", "energy_above_hull_meV_per_atom": 44, "magnetic_order": "none"}, "notes_on_the_results": {"notes": ["At Rh and Zn, a coarser mesh of k-points may change the gradient by up to a quarter, or by 0.04 × 10²¹ V/m² where it is small."]}, "run_times": {"this_property": ["r²SCAN single point with electric field gradients (6 atoms, 16×16×16 k-mesh): 13 s on 16 vCPUs (AMD EPYC).", "r²SCAN single point with electric field gradients (6 atoms, 2,000 k-points): 18 s on 4 vCPUs (AMD EPYC).", "Together these used 4.7 vCPU-minutes."]}}